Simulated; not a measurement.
{"formula": "Sn5PSe4", "space_group": "I4/mmm", "property": "Bader charges", "method": {"name": "r²SCAN+rVV10, with Bader's analysis of the density", "program": "our DFT code", "known_error": "In our tests on over 100 crystals, our DFT code's and VASP's mean charges of an element differed by 0.01 e in the median, and by about 0.3 e at most, in perchlorates, where our DFT code's match a calculation with all the electrons."}, "notes": ["Sites are numbered by element in the order of the structure's list, and are given only where an element's atoms differ by 0.05 e or more.", "A Bader charge is not an oxidation state: in a salt it's usually smaller, and in an alloy it also counts how the atoms share the space.", "Our own script averages the atoms' charges, and gives any maximum of the density on a bond between two like atoms of a non-metal or metalloid to those atoms.", "Electrons between the atoms, as in an electride, count as an atom's unless the density has a maximum there.", "The values leave out spin–orbit coupling."], "structure": {"cell": {"a": 4.153, "c": 29.733}, "sites": [["Sn", "2a", 0, 0, 0], ["Sn", "4e", 0, 0, 0.2012], ["Sn", "4e", 0, 0, 0.4076], ["P", "2b", 0, 0, 0.5], ["Se", "4e", 0, 0, 0.0985], ["Se", "4e", 0, 0, 0.2994]], "relaxed_in": "r²SCAN+rVV10", "starting_structure": "a calculated one from the Alexandria database"}, "values": {"mean_charges_e": {"Sn": 0.9, "P": -0.96, "Se": -0.89}, "charges_of_unlike_sites_e": {"Sn1": 0.86, "Sn2": 0.93, "Sn3": 0.9}, "mean_basin_volumes_Å3": {"Sn": 22.8, "P": 26.2, "Se": 29.1}}, "ground_state": {"method": "r²SCAN+rVV10", "program": "our DFT code", "energy_above_hull_meV_per_atom": 68, "magnetic_order": "none"}, "run_times": {"this_property": ["Our DFT code, r²SCAN+rVV10 single point with Bader charges (10 atoms, 400 k-points): 35 s on 4 vCPUs (AMD EPYC)."]}}